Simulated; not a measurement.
{"formula": "ScBi", "space_group": "Fm-3m", "property": "orbital make-up of the electronic states", "method": {"name": "r²SCAN+rVV10, with Löwdin's projections of the states", "program": "our DFT code", "known_error": "In our tests on 61 crystals, our DFT code and VASP agreed within 0.05 eV on a centre and 1 point on a share nine times in ten, but another choice of orbitals often changes a share by 10 to 60% of itself, and typically moves a centre by 0.1 eV, or by 0.3 for an early metal's d and 0.7 for a metal's p."}, "notes": ["Our DFT code projects the states on free atoms' orbitals, made orthogonal by Löwdin's method, and our own script averages over energy, so counts and shares are approximate.", "A shell's centre is the mean energy of the middle 80% of its filled states, over all its element's atoms, and its marks are the means around their 10% and 90% points. Its count includes its share of the bonds, so a formally empty shell has one too.", "Energies are from the Fermi level, and states are counted down to −17 eV. A shell may have gaps between its marks, so its centre is a mean and needn't be a level. Weight in a distant band can pull a mark far out, and the centre too.", "Densities of states are of both spins, and are converged to about 5%, except beside narrow peaks and in dips. Those at the Fermi level are averaged over about 0.1 eV, so beside a steep edge they take in its tail.", "The rest of the states lies in shells that aren't named, such as most elements' outer s, or in no orbital, as between the atoms. Most metals' empty p shells aren't projected on, so their neighbours' counts and shares take in part of that weight.", "The d shell of Sc is wide enough to take in part of the neighbours' states, so its weight in the filled states and at the Fermi level can be too high.", "These states are calculated without spin–orbit coupling, which would split Bi 6p.", "The remaining notes are on the crystal's structure and ground state.", "A real form can lie above another if it is made at high pressure or temperature. DFT can also misrank two forms, as r²SCAN puts rutile above anatase, and hcp Co above bcc."], "structure": {"cell": {"a": 5.983}, "sites": [["Sc", "4a", 0, 0, 0], ["Bi", "4b", 0.5, 0.5, 0.5]], "relaxed_in": "r²SCAN+rVV10", "starting_structure": "a calculated one from the Materials Project"}, "values": {"filled_shells": {"Sc 3d": {"electrons_per_atom": 1.8, "centre_eV": -2.14, "lower_mark_eV": null, "upper_mark_eV": -0.9}, "Bi 6s": {"electrons_per_atom": 1.7, "centre_eV": -11.07, "lower_mark_eV": -11.6, "upper_mark_eV": -10.1}, "Bi 6p": {"electrons_per_atom": 4.0, "centre_eV": -2.57, "lower_mark_eV": -4.1, "upper_mark_eV": -1.3}}, "states_at_the_fermi_level_per_eV_per_atom": 0.16, "mean_states_per_eV_per_atom_in_ranges_from_the_fermi_level": {"−1.5 to 0 eV": 0.35, "−0.3 to 0 eV": 0.13, "0 to 0.3 eV": 0.18, "0 to 1.5 eV": 0.75}, "shares_at_the_fermi_level_percent": {"Sc 3d": 71, "Bi 6p": 25, "the rest": 4}, "states_at_the_fermi_level_per_eV_per_atom_of_its_element": {"Sc 3d": 0.22, "Bi 6s": 0.001, "Bi 6p": 0.076}}, "ground_state": {"method": "r²SCAN+rVV10", "program": "our DFT code", "energy_above_hull_meV_per_atom": 6, "magnetic_order": "none"}, "notes_on_the_results": {"notes": ["Part of Sc 3d lies far down, among the s bands, which pull its lower mark down to −6.3 eV, so that isn't given as a value.", "Within 1.5 eV of the Fermi level the density of states, per eV and atom and averaged over about 0.1 eV, is highest (2.12) at the upper end of that range. Within 1.5 eV of the Fermi level it is lowest (0.12) at −0.30 eV.", "The remaining notes are on the crystal's structure and ground state.", "The crystal lies 6 meV per atom above another structure of this formula, one from our own calculations in space group P6_3/mmc."]}, "run_times": {"this_property": ["Our DFT code, r²SCAN+rVV10 single point with density of states (2 atoms, 10×10×10 k-mesh, 19×19×19 k-mesh for the density of states): 4 s on 4 vCPUs (AMD EPYC)."]}}